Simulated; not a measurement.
{"formula": "BaPdP2O7", "space_group": "Pnma", "property": "elastic stiffness", "method": {"name": "r²SCAN, from the stresses under strains of about 1% with the atoms relaxed, at 0 K", "program": "dft", "known_error": "In our tests of r²SCAN on semiconductors and insulators without moments, the bulk modulus was typically 6% from the measured one (167 crystals), and the shear modulus 4%, mostly too high (57)."}, "notes": ["The constants are the independent ones, in Voigt's notation, with x along a and y in the plane of a and b.", "The first three moduli are a polycrystal's, as Hill's means of Reuss's and Voigt's bounds, and they give the sound speeds and the Debye temperature. The hydrostatic bulk modulus is a single crystal's, in the limit of zero pressure. The minimum conductivity is Cahill's estimate of what vibrations alone would carry in the same solid fully disordered, at high temperature, and isn't the crystal's.", "An elastically stable crystal can still have unstable vibrations.", "The remaining notes are on the crystal's structure and ground state.", "In our tests on compounds of Rh, Ir, Pd, Pt or Au with oxygen or a halogen, the gap in r²SCAN was typically 30 to 50% narrower than HSE06's, which may itself be too wide."], "structure": {"cell": {"a": 13.947, "b": 6.101, "c": 7.549}, "sites": [["Ba", "4c", 0.2389, 0.25, 0.2503], ["Pd", "4a", 0, 0, 0], ["P", "4c", 0.1196, 0.25, 0.7245], ["P", "4c", 0.416, 0.25, 0.817], ["O", "4c", 0.024, 0.25, 0.6046], ["O", "4c", 0.2047, 0.25, 0.6049], ["O", "4c", 0.3452, 0.25, 0.9639], ["O", "8d", 0.0913, 0.5398, 0.2043], ["O", "8d", 0.1161, 0.0419, 0.841]], "relaxed_in": "r²SCAN", "starting_structure": "a calculated one from the Materials Project"}, "values": {"bulk_modulus_GPa": 33.5, "shear_modulus_GPa": 22.3, "young_modulus_GPa": 54.7, "poisson_ratio": 0.23, "elastically_stable": true, "elastic_constants_GPa": {"C11": 98.8, "C12": 40.0, "C13": 12.3, "C22": 53.8, "C23": 11.5, "C33": 47.8, "C44": 20.1, "C55": 35.6, "C66": 17.7}, "density_g_per_cm3": 4.32, "hydrostatic_bulk_modulus_GPa": 30.6, "bulk_modulus_bounds_GPa": [30.6, 36.4], "shear_modulus_bounds_GPa": [20.8, 23.8], "universal_anisotropy_index": 0.91, "bulk_over_shear_modulus": 1.5, "young_moduli_along_x_y_z_GPa": [68.8, 36.7, 45.1], "linear_compressibilities_along_x_y_z_per_TPa": [2.79, 12.9, 17.1], "longitudinal_sound_speed_km_per_s": 3.83, "transverse_sound_speed_km_per_s": 2.27, "mean_sound_speed_km_per_s": 2.52, "debye_temperature_K": 306, "minimum_lattice_thermal_conductivity_W_per_m_K": 0.78}, "ground_state": {"method": "r²SCAN", "program": "dft", "energy_above_hull_meV_per_atom": 0, "magnetic_order": "none"}, "run_times": {"this_property": ["r²SCAN relaxation in a fixed cell for the elastic constants, 4 runs (44 atoms, 36 k-points, 6 steps): 5 s each on one H100 GPU, summing to 19 s.", "r²SCAN relaxation in a fixed cell for the elastic constants (44 atoms, 36 k-points, 7 steps): 66 s on 16 vCPUs (Intel Xeon).", "r²SCAN relaxation in a fixed cell for the elastic constants, 2 runs (44 atoms, 36 k-points): 30 s (2 steps) and 2.4 min (6 steps) on 4 vCPUs.", "Together these used 29 vCPU-minutes and 19 s of an H100."]}}